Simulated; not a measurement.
{"formula": "Ba2PtSn6", "space_group": "P-3m1", "property": "plasma frequency and Fermi velocity", "method": {"name": "r²SCAN", "program": "The DFT code and BoltzTraP2 26.3.1", "known_error": "In our tests on 28 metals, its plasma frequencies missed the measured ones by 13% in the median and were mostly too high, most of all in the magnets Fe and FeSn, at 1.7 and 2.6 times the measured."}, "notes": ["BoltzTraP2 interpolated the bands from 680 irreducible k-points. The sums over the Fermi surface are at 300 K, without spin–orbit coupling. The plasma frequency is Drude's, unscreened. All electrons are taken to have one mean free path λ, which isn't calculated. Correlations that make electrons heavier are left out.", "The remaining notes are on the crystal's structure and ground state.", "r²SCAN puts grey tin, the reference for Sn, about 0.1 eV per atom too far below white tin, the metal (against the real difference in Mehl et al., arXiv:2010.07168). So a metal's formation energy can be about 0.1 eV too high for each Sn atom, as our fit to measured intermetallics also finds, with a wide scatter. That changes its energy above the hull only where elemental Sn is a competing phase."], "values": {"plasma_frequency_eV": 3.84, "rms_fermi_velocity_1e5_m_per_s": 6.78, "resistivity_times_mean_free_path_1e-16_ohm_m2": 24.2, "lowest_plasma_frequency_eV": 3.47, "highest_plasma_frequency_eV": 4.01, "resistivity_times_mean_free_path_along_best_axis_1e-16_ohm_m2": 22.3, "resistivity_times_mean_free_path_along_worst_axis_1e-16_ohm_m2": 29.2}, "structure": {"cell": {"a": 7.091, "c": 6.046}, "sites": [["Ba", "2d", "1/3", "2/3", 0.1734], ["Pt", "1a", 0, 0, 0], ["Sn", "6i", 0.162, 0.838, 0.6879]], "relaxed_in": "r²SCAN", "starting_structure": "a calculated one from the Alexandria database"}, "ground_state": {"method": "r²SCAN", "program": "dft", "energy_above_hull_meV_per_atom": 62, "magnetic_order": "none"}, "notes_on_the_results": {"notes": ["The plasma frequency is 4.01 eV in the ab plane and 3.47 along c, with a root mean square of 3.84. On their own k-mesh, these sums have 0.36 states per eV and atom at the Fermi level.", "The resistivity times λ is 22.3 × 10⁻¹⁶ Ω m² in the ab plane and 29.2 along c, with a harmonic mean of 24.2."]}, "run_times": {"this_property": ["r²SCAN single point with band energies (9 atoms, 180 k-points, bands at 51 k-points): 17 s on 4 vCPUs (AMD EPYC).", "r²SCAN single point with band energies, 6 runs (9 atoms, 180 k-points): from 10 s (bands at 100 k-points) to 23 s (bands at 680 k-points) on 16 vCPUs (AMD EPYC), summing to 1.8 min.", "BoltzTraP2, band interpolation and Boltzmann transport, 4 runs (9 atoms, 4 bands): from 4 s (51 irreducible k-points) to 9 s (680 irreducible k-points) on 4 vCPUs (AMD EPYC), summing to 24 s.", "Together these used 31 vCPU-minutes."]}}